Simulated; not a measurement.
{"formula": "SrP3", "space_group": "C2/m", "property": "a calculation that gave no result", "of": {"calculation": "a search for hops in a learned potential", "settings": {"ion": "Sr", "by": "interstitial"}}, "method": {"name": "a search for hops in a learned potential, for the crystal as relaxed in r²SCAN", "program": "UPET 0.3.1, and the DFT code"}, "notes": ["The remaining notes are on the crystal's structure and ground state.", "The measured crystal that matches it was made under high pressure, and may be only metastable at normal pressure."], "caution": "The crystal's structure or ground state is in some doubt; see the notes after the results.", "structure": {"cell": {"a": 9.199, "b": 7.343, "c": 5.747, "beta": 113.31}, "sites": [["Sr", "4i", 0.1624, 0, 0.3546], ["P", "4i", 0.4874, 0, 0.1884], ["P", "8j", 0.1406, 0.2463, 0.8215]], "relaxed_in": "r²SCAN", "starting_structure": "a measured one from the Crystallography Open Database"}, "ground_state": {"method": "r²SCAN", "program": "dft", "energy_above_hull_meV_per_atom": 0, "magnetic_order": "none"}, "notes_on_the_results": {"notes": ["No barrier is given for interstitial Sr, since the search in the learned potential failed to reach the saddle of a hop that may decide the barrier, and a second search, in PET-OMat, gave no sound path either. So DFT had no sound path to calculate. The search ran in the learned potential PET-MAD, in a supercell of 48 atoms that repeats every 9.2 Å, with the crystal's lattice held. The interstitial and its saddles were then relaxed again in a cell of 288 atoms (20.2 Å), whose energies are given. The interstitial can rest in several forms. Form A is at (0.12, 0.50, 0.31), with 6 P at 2.74 to 3.12 Å and 1 Sr at 2.97 Å (1 atom of P has moved 1.6 Å). Form B, which is 0.31 eV higher, is at (0.50, 0.50, 0.00), with 6 P at 2.86 to 3.33 Å and 2 Sr at 2.98 Å. Form C, which is 0.31 eV higher, is a pair of Sr atoms 2.99 Å apart that share one Sr site. Energies are counted from the interstitial's lowest form. The interstitial's lowest hops are one from form B to form C, of 1.37 Å, with its saddle at 0.43 eV; one from form C to form C, in which 3 atoms move together, by 3.86, 1.62 and 1.62 Å, at 0.98 eV; one from form B to form C, in which 3 atoms move together, by 3.70, 1.95 and 1.62 Å, at 1.02 eV in the smaller cell; one from form A to form B, of 4.04 Å, at 1.02 eV; one from form A to form A, in which 2 atoms move, but not in step, by 5.19 and 2.16 Å, at 1.02 eV. A saddle that is given only for the smaller cell couldn't be followed into the larger. Of 40 candidate hops, 19 were followed to a saddle, and 4 of those proved to be several hops in a row. The search dropped 2 of the 40 beforehand, for lying over about 5 eV halfway or for sliding to another resting place. As the potential relaxes them, without DFT, the hops that it followed to a saddle cross the crystal in the (2 0 −1) plane at 0.98 eV, which is at best an upper limit. That figure doesn't count as a value. Halfway along, and roughly relaxed by the potential in the smaller cell, 2 hops whose saddles weren't reached lie at 0.15 eV (though its saddle is probably over 0.50) and 0.68 eV. The search broke down there, so that is no result. The search was then repeated with PET-OMat as the potential. As the potential relaxes them, without DFT, the hops that it followed to a saddle cross the crystal along b at 1.09 eV, which is at best an upper limit. That figure doesn't count as a value. Halfway along, and roughly relaxed by the potential in the smaller cell, 2 hops whose saddles weren't reached lie at 0.14 eV (though its saddle is probably over 0.56) and 0.31 eV (though its saddle is probably over 0.56). The search broke down there, so that is no result. Every barrier, place, length and energy here, but the perfect crystal's, comes from structures that the learned potential relaxed and DFT didn't. Fixed settings of the search for hops, unless a run says otherwise: BFGS relaxes the defect's forms to 0.015 eV/Å or for 150 steps, whichever comes first. Each hop is first relaxed halfway along, in up to 5 of the roomiest ways past the atoms in between. Only hops that may bear on a barrier, and a few more, get a band, by one of those ways. Another way gets one only if its middle lies below that band's top, so a lower way can be missed. A band starts with 5 to 9 images between its ends, and has springs of 1 eV/Å² and the improved tangent. FIRE moves it to 0.3 eV/Å or for 25 steps, and then, with its top image climbing and looser limits for the others, to 0.04 eV/Å or for 80 steps. A band that passes a resting place is split there. A top image that hasn't settled is then moved on its own, by BFGS. A hop is given up if its ends relax to other places, if over 0.12 eV/Å is left on its top image, or if an atom jumps over 2.2 Å between images. In a larger cell BFGS relaxes each form and saddle to 0.01 eV/Å or for 110 steps, with a saddle kept from moving along its unstable mode, or along its band if none is found. It counts as lost there if its fastest atom's distance to one of its 4 nearest neighbours changes by over 0.3 Å. Any band still running 120 minutes into the search is stopped, and so is any relaxation at 180 minutes. Fixed settings of the denser bands in PET-MAD: up to 12 hops that still have no saddle, and may decide the easiest path or the barrier that was asked for, get such bands from two starts, and keep the lower. Those have 7 to 35 images between their ends, whatever number the run has set, and springs of 5 eV/Å². FIRE moves them whole for up to 250 steps, and only then do their top images climb, by BFGS. They are given up 220 minutes into the search, and in this potential the search's other two limits on time are 180 minutes longer than usual. Within one search, any second potential only recalculates the energies, with no atom moved, and its figures aren't given here.", "The remaining notes are on the crystal's structure and ground state.", "The ground state's bands, in r²SCAN, touch or overlap only slightly, and that functional can close a real gap."]}, "run_times": {"this_calculation": ["The learned potential PET-MAD, relaxations and nudged elastic bands for an interstitial's hops, then single points of the smaller cell in PET-OMat (49 atoms, at least 19 paths, minima and saddles relaxed again with 289 atoms): 54 min on 16 vCPUs (Intel Xeon).", "The learned potential PET-OMat, relaxations and nudged elastic bands for an interstitial's hops, then single points of the smaller cell in PET-MAD (49 atoms, at least 4 paths, minima and saddles relaxed again with 289 atoms): 3.0 h on 16 vCPUs (AMD EPYC).", "Together these used 62 vCPU-hours."]}}